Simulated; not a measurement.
{"formula": "Sc5Mg", "space_group": "P4/mmm", "property": "Bader charges", "method": {"name": "r²SCAN, with Bader's analysis of the density", "program": "our DFT code", "known_error": "In our tests on over 100 crystals, our DFT code's and VASP's mean charges of an element differed by 0.01 e in the median, and by about 0.3 e at most, in perchlorates, where our DFT code's match a calculation with all the electrons."}, "notes": ["A Bader charge is not an oxidation state: in a salt it's usually smaller, and in an alloy it also counts how the atoms share the space.", "Our own script averages the atoms' charges, and gives any maximum of the density on a bond between two like atoms of a non-metal or metalloid to those atoms.", "Electrons between the atoms, as in an electride, count as an atom's unless the density has a maximum there.", "The remaining notes are on the crystal's structure and ground state.", "r²SCAN can give a metal moments that are too large, or that the real one lacks, and can choose the wrong order."], "caution": "Some of these results are doubtful; see the notes after them.", "values": {"mean_charges_e": {"Sc": null, "Mg": -0.71}, "mean_basin_volumes_Å3": {"Sc": 22.5, "Mg": 28.1}, "electrons_outside_the_atoms_per_formula_unit": null}, "structure": {"cell": {"a": 3.343, "c": 13.288}, "sites": [["Sc", "1a", 0, 0, 0], ["Sc", "2g", 0, 0, 0.3368], ["Sc", "2h", 0.5, 0.5, 0.1708], ["Mg", "1d", 0.5, 0.5, 0.5]], "relaxed_in": "r²SCAN", "starting_structure": "a calculated one from the Alexandria database"}, "ground_state": {"method": "r²SCAN", "program": "our DFT code", "energy_above_hull_meV_per_atom": 32, "magnetic_order": "ferrimagnetic", "kind_of_order_is_decided_in_this_method": false}, "notes_on_the_results": {"notes": ["The density has maxima away from the nuclei, whose 0.98 electrons per formula unit belong to no atom.", "Some are so faint that a small change of the density could remove them. Sc has +0.34 e with them and about +0.14 without, so its charge is not settled.", "The basins leave out 5% of the cell, where the density is under 0.001 electrons per bohr³ or belongs to no atom.", "The remaining notes are on the crystal's structure and ground state.", "The magnetic order is undecided, since the lowest states are too close to rank with confidence.", "In its magnetic order, a distortion shifts atoms by up to 0.07 Å, which is averaged out in the structure that is given."]}, "run_times": {"this_property": ["Our DFT code, r²SCAN single point with Bader charges (6 atoms, 800 k-points, spin-polarised): 2.5 min on 4 vCPUs (Intel Xeon)."]}}